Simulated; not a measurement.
{"formula": "K2PdO3", "space_group": "P6_3/mcm", "property": "electric field gradients and quadrupole couplings", "method": {"name": "r²SCAN", "program": "dft", "known_error": "In our tests on 74 crystals, 83 quadrupole couplings of various elements lay typically 10% from the measured ones, and within 25% four times in five, though small ones can be far off."}, "notes": ["The gradients are for atoms at rest. Vzz is the tensor's principal value of largest size. A coupling is the size of eQVzz/h, for the isotope's tabulated quadrupole moment Q (Stone, IAEA, INDC(NDS)-0833, 2021).", "The remaining notes are on the crystal's structure and ground state.", "In our tests on compounds of Rh, Ir, Pd, Pt or Au with oxygen or a halogen, the gap in r²SCAN was typically 30 to 50% narrower than HSE06's, which may itself be too wide."], "structure": {"cell": {"a": 5.974, "c": 5.663}, "sites": [["K", "4d", "1/3", "2/3", 0], ["Pd", "2b", 0, 0, 0], ["O", "6g", 0.2474, 0, 0.25]], "relaxed_in": "r²SCAN", "starting_structure": "a calculated one from the Alexandria database"}, "values": {"sites": {"K": {"Vzz_1e21_V_per_m2": 1.68, "asymmetry": 0.0, "Vzz_axis": "along c (towards a neighbouring K)", "isotope": "39K", "quadrupole_coupling_size_MHz": 2.45, "highest_NQR_line_MHz": 1.22}, "Pd": {"Vzz_1e21_V_per_m2": null}, "O": {"Vzz_1e21_V_per_m2": -14.5, "asymmetry": 0.22, "isotope": "17O", "quadrupole_coupling_size_MHz": 8.95, "highest_NQR_line_MHz": 2.66}}}, "ground_state": {"method": "r²SCAN", "program": "dft", "energy_above_hull_meV_per_atom": 0, "magnetic_order": "none"}, "notes_on_the_results": {"notes": ["In 10²¹ V/m², Vzz comes out as +4.82 (asymmetry 0.00) at Pd. That isn't given as a value, since it's what is left of large parts that cancel, on which our codes have disagreed."]}, "run_times": {"this_property": ["r²SCAN single point with electric field gradients (12 atoms, 7×7×7 k-mesh): 9 s on 4 vCPUs (Intel Xeon)."]}}